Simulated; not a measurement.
{"material": "amorphous SiO₂/largely crystalline HfO₂ with an oxide layer of 50% In and 50% Li, at 3.6×10¹⁴ cations/cm²", "family": "thinner and thicker dipole layers between amorphous silica and largely crystalline hafnia", "design": {"dopant": "Li", "codopant": "In", "share": 50, "cations": 4}, "added_cations_1e14_per_cm2": {"In": 1.81, "Li": 1.81}, "method": "Learned potentials made this structure. NEP89 quenched the two films, and PET-MAD relaxed them, and then, with every mass set to 25 u, melted the middle of the stack at 5000 K, held it at 3200 K for 4.5 ps, cooled it to 1400 K in 9 ps and then to 100 K, and relaxed it. r²SCAN at 500 eV (PAW, Γ point, dipole correction) then relaxed it for up to 12 steps, towards 0.12 eV/Å. Atoms tagged 0 stayed where the potentials put them, and those tagged 2 moved as one body. The undoped stacks' and crystalline oxides' values were calculated beforehand in the DFT code, with the same PAW files. A threshold shift is the vacuum step of a blank, which is the same stack with a layer of HfO₂, less this stack's. The blank's layer has as many cations as this one. What HSE06 adds to the blank is taken from a blank with eight. No cell was tested for whether bonds still join the silica to the hafnia.", "check_against_measurements": "At this dose the method failed its check. With La, Al and Y, mean shifts from the blank were 0.165 V off, where predicting no shift gives 0.166, though the three came out in the measured order. From the stack with no layer, which wasn't the check's zero, they were 0.05 V off. The measured values were interpolated or scaled from other doses, and the other elements and quantities are unchecked at this one. No measured shift was compared for In. No measured shift was compared for Li.", "limits": "There is no silicon channel, gate metal or fixed charge, and the layer was put at the interface by hand. The potentials have no explicit long-range electrostatics. PET-MAD's energies favour large dipoles more than r²SCAN's do, so it probably exaggerates differences between layers. The slab's free faces can set its gap. The melt's height is fixed by an assumed volume for each oxide, which the added thickness mostly repeats.", "note": "This is one small glass. Its step scatters from glass to glass by 0.6 to 1.2 V, depending on the layer, so only the mean of many is a prediction. A state's shares are as the DFT code divides it among the atoms, and another division would give other shares.", "zero_of_the_shifts": "The blank only adds HfO₂ to HfO₂, which should shift nothing, yet its vacuum step lies 0.21 ± 0.05 V from that of the stack with no layer, for an unknown cause. So the zero of these shifts is unsure by about that much, and those from the blank were mostly more negative than the measured ones.", "threshold_shift_of_all_cells_V": {"mean": -0.477, "standard_error": 0.083, "cells": 128, "mean_from_the_stack_with_no_layer": -0.264}, "r2SCAN": {"vacuum_step_hafnia_less_silica_eV": -1.585, "slab_gap_eV": 3.692, "highest_filled_state_shares": {"O": 0.96, "Si": 0.0, "Hf": 0.03, "Li": 0.0, "In": 0.01}, "lowest_empty_state_shares": {"O": 0.55, "Si": 0.01, "Hf": 0.29, "Li": 0.01, "In": 0.15}, "threshold_shift_V": -0.148, "largest_force_left_eV_per_angstrom": 0.077, "dopants": {"In": {"effective_coordination_number": 4.78, "oxygen_bond_angstrom": 2.124, "share_of_its_oxygens_on_Si": 0.1, "share_of_its_oxygens_on_Hf": 1.0}, "Li": {"effective_coordination_number": 2.91, "oxygen_bond_angstrom": 1.932, "share_of_its_oxygens_on_Si": 0.67, "share_of_its_oxygens_on_Hf": 0.67}}, "Si_O_Si_bridges": 42, "oxygens_on_one_Si": 12, "O_O_bonds": 0}, "structure_from_the_learned_potentials": {"cell_angstrom": [10.5, 10.5, 27.0], "elements": "O O O O Si O O Si Si Si O O Si O O O O Si Si O O O O O Si Si O Si O O O O O Si Si Si O Si Si Si Si O O O O O O Si O O O O O O O O O O Si Si Si O O Si O O Si O O O Si O O O O O Hf O O Hf O O O O Hf O O O O O O O Hf O Hf O Hf O O Hf O O Hf Hf Hf Hf O Hf Hf O O Hf O O Hf O O O O O O Hf Hf O Hf O O O O O Hf Hf Hf O O Hf O Hf O O Hf O O O Li O O In O O In Li", "tags": "10110100000110001001000101100101011111111000110110010101111011101001000121111222212212211111221112221112111221121212212121112112121222221221122211111111", "positions_angstrom": [[3.035, 6.807, 9.863], [8.428, 9.501, 7.155], [1.058, 2.747, 9.424], [9.587, 5.995, 12.761], [6.46, 1.243, 5.678], [5.795, 1.765, 11.685], [7.334, 5.438, 5.395], [0.918, 10.482, 6.192], [5.293, 10.36, 7.923], [8.407, 6.592, 5.854], [3.147, 2.494, 5.761], [8.403, 6.063, 10.487], [7.4, 7.383, 10.589], [2.041, 4.934, 5.732], [6.105, 4.55, 7.645], [6.341, 0.931, 7.271], [5.203, 0.069, 9.515], [0.314, 2.493, 8.005], [7.405, 8.448, 7.85], [1.676, 0.01, 9.841], [0.814, 1.424, 6.915], [8.409, 8.034, 5.023], [5.873, 8.886, 7.462], [4.696, 4.903, 10.05], [0.693, 5.272, 6.599], [1.978, 0.345, 11.401], [3.526, 0.293, 11.718], [3.574, 0.929, 5.806], [9.287, 2.164, 8.398], [5.278, 2.636, 9.219], [3.861, 0.274, 7.282], [3.156, 7.858, 14.136], [2.281, 0.068, 5.294], [0.657, 9.567, 8.99], [8.448, 6.304, 13.858], [9.754, 5.487, 11.234], [5.452, 1.281, 14.417], [1.468, 6.681, 9.376], [8.975, 1.067, 9.571], [7.626, 8.981, 13.324], [2.034, 6.802, 14.644], [7.872, 6.982, 7.346], [10.147, 10.115, 5.244], [5.003, 0.852, 5.008], [4.271, 6.308, 12.302], [0.753, 8.104, 9.589], [0.218, 3.897, 7.264], [5.887, 1.438, 10.113], [1.142, 9.936, 12.462], [9.927, 5.966, 5.828], [1.153, 6.205, 7.827], [5.802, 7.138, 10.414], [7.592, 0.254, 5.018], [1.587, 5.47, 13.861], [3.555, 4.084, 7.772], [7.438, 1.098, 9.854], [8.907, 5.772, 15.33], [6.082, 8.758, 13.789], [0.376, 2.627, 10.904], [6.264, 4.364, 6.013], [4.396, 6.344, 10.715], [9.692, 10.18, 9.212], [0.632, 5.803, 10.45], [4.898, 4.13, 8.686], [9.74, 1.455, 10.969], [6.743, 2.852, 5.564], [3.355, 4.049, 6.146], [9.984, 3.875, 11.4], [0.94, 9.397, 7.396], [4.732, 4.597, 5.458], [8.635, 9.6, 5.545], [7.697, 8.436, 9.41], [4.522, 9.601, 20.176], [0.729, 1.077, 17.709], [8.569, 7.934, 14.285], [8.64, 4.136, 18.363], [9.475, 7.791, 16.314], [7.291, 0.855, 21.936], [1.993, 9.599, 19.97], [0.751, 2.602, 21.558], [7.291, 7.857, 21.948], [5.617, 8.035, 18.186], [7.29, 4.35, 21.942], [4.848, 4.355, 21.985], [4.193, 1.738, 12.944], [4.847, 7.849, 21.987], [4.526, 2.604, 20.171], [8.219, 7.25, 17.753], [8.621, 2.441, 16.282], [3.647, 3.542, 13.494], [3.494, 2.699, 16.311], [8.276, 9.554, 16.362], [5.996, 2.602, 21.565], [9.769, 9.601, 20.179], [2.529, 4.066, 14.96], [5.708, 6.494, 15.818], [9.55, 0.618, 16.614], [4.849, 0.854, 21.987], [7.242, 6.11, 19.987], [5.994, 9.601, 21.568], [2.878, 4.394, 18.356], [6.061, 4.28, 17.722], [1.799, 9.729, 14.388], [0.746, 6.102, 21.561], [1.915, 9.736, 17.89], [5.244, 6.999, 13.967], [2.802, 5.93, 15.912], [3.408, 7.852, 20.456], [5.99, 6.103, 21.568], [2.795, 7.906, 18.298], [1.573, 1.96, 11.788], [8.655, 7.853, 20.469], [2.895, 0.912, 14.31], [7.24, 9.603, 19.983], [6.417, 6.327, 17.67], [4.525, 6.104, 20.168], [10.103, 4.356, 21.989], [0.138, 9.085, 17.345], [2.044, 7.855, 21.934], [0.162, 0.14, 14.978], [9.771, 6.105, 20.175], [2.12, 2.546, 17.85], [4.311, 0.918, 16.006], [3.249, 0.882, 18.291], [3.411, 4.353, 20.453], [2.995, 9.804, 16.197], [6.952, 6.003, 13.395], [1.998, 2.604, 19.97], [5.925, 1.002, 17.254], [2.044, 4.349, 21.927], [7.198, 2.687, 17.856], [3.413, 0.852, 20.453], [8.659, 4.354, 20.468], [10.104, 0.853, 21.988], [9.773, 2.606, 20.175], [0.749, 9.599, 21.56], [0.218, 6.184, 17.23], [8.661, 0.853, 20.465], [2.044, 0.85, 21.924], [8.392, 0.851, 18.382], [2.045, 6.148, 17.857], [1.995, 6.108, 19.974], [10.102, 7.85, 21.992], [7.246, 2.608, 19.981], [9.915, 0.317, 12.961], [1.042, 3.489, 16.281], [8.168, 10.449, 13.31], [9.669, 4.347, 16.615], [0.843, 7.828, 15.049], [7.807, 8.214, 11.901], [6.814, 9.665, 17.879], [6.984, 1.297, 13.239]]}, "structure_after_r2SCAN": {"cell_angstrom": [10.5, 10.5, 27.0], "elements": "O O O O Si O O Si Si Si O O Si O O O O Si Si O O O O O Si Si O Si O O O O O Si Si Si O Si Si Si Si O O O O O O Si O O O O O O O O O O Si Si Si O O Si O O Si O O O Si O O O O O Hf O O Hf O O O O Hf O O O O O O O Hf O Hf O Hf O O Hf O O Hf Hf Hf Hf O Hf Hf O O Hf O O Hf O O O O O O Hf Hf O Hf O O O O O Hf Hf Hf O O Hf O Hf O O Hf O O O Li O O In O O In Li", "tags": "10110100000110001001000101100101011111111000110110010101111011101001000121111222212212211111221112221112111221121212212121112112121222221221122211111111", "positions_angstrom": [[2.977, 6.8, 9.847], [8.428, 9.501, 7.155], [1.041, 2.769, 9.431], [9.462, 5.998, 12.77], [6.46, 1.243, 5.678], [5.682, 1.767, 11.708], [7.334, 5.438, 5.395], [0.918, 10.482, 6.192], [5.293, 10.36, 7.923], [8.407, 6.592, 5.854], [3.147, 2.494, 5.761], [8.32, 6.068, 10.494], [7.324, 7.396, 10.59], [2.041, 4.934, 5.732], [6.105, 4.55, 7.645], [6.341, 0.931, 7.271], [5.201, 0.07, 9.517], [0.314, 2.493, 8.005], [7.405, 8.448, 7.85], [1.618, 0.03, 9.831], [0.814, 1.424, 6.915], [8.409, 8.034, 5.023], [5.873, 8.886, 7.462], [4.681, 4.919, 10.04], [0.693, 5.272, 6.599], [1.896, 0.335, 11.4], [3.44, 0.249, 11.738], [3.574, 0.929, 5.806], [9.287, 2.164, 8.398], [5.263, 2.641, 9.228], [3.861, 0.274, 7.282], [2.987, 7.871, 14.153], [2.281, 0.068, 5.294], [0.614, 9.572, 8.982], [8.295, 6.325, 13.832], [9.677, 5.501, 11.24], [5.259, 1.312, 14.456], [1.413, 6.686, 9.376], [8.946, 1.079, 9.572], [7.48, 9.003, 13.316], [1.862, 6.819, 14.658], [7.872, 6.982, 7.346], [10.147, 10.115, 5.244], [5.003, 0.852, 5.008], [4.148, 6.312, 12.279], [0.71, 8.114, 9.585], [0.218, 3.897, 7.264], [5.851, 1.445, 10.136], [1.006, 9.954, 12.442], [9.927, 5.966, 5.828], [1.153, 6.205, 7.827], [5.727, 7.168, 10.42], [7.592, 0.254, 5.018], [1.434, 5.499, 13.845], [3.555, 4.084, 7.772], [7.417, 1.142, 9.901], [8.699, 5.787, 15.318], [5.935, 8.764, 13.767], [0.348, 2.65, 10.904], [6.264, 4.364, 6.013], [4.331, 6.35, 10.699], [9.645, 10.182, 9.215], [0.548, 5.833, 10.452], [4.898, 4.13, 8.686], [9.724, 1.468, 10.965], [6.743, 2.852, 5.564], [3.355, 4.049, 6.146], [9.947, 3.89, 11.406], [0.94, 9.397, 7.396], [4.732, 4.597, 5.458], [8.635, 9.6, 5.545], [7.664, 8.438, 9.414], [4.189, 9.612, 20.178], [0.447, 1.091, 17.708], [8.422, 7.951, 14.271], [8.339, 4.165, 18.353], [9.237, 7.795, 16.32], [6.958, 0.866, 21.938], [1.66, 9.61, 19.972], [0.418, 2.613, 21.56], [6.957, 7.868, 21.949], [5.358, 8.008, 18.17], [6.957, 4.361, 21.944], [4.514, 4.366, 21.986], [4.051, 1.744, 12.942], [4.514, 7.86, 21.989], [4.193, 2.615, 20.173], [7.986, 7.266, 17.777], [8.356, 2.441, 16.279], [3.469, 3.539, 13.528], [3.229, 2.698, 16.324], [8.012, 9.548, 16.34], [5.662, 2.613, 21.566], [9.436, 9.612, 20.181], [2.309, 4.071, 14.95], [5.543, 6.49, 15.798], [9.284, 0.616, 16.601], [4.515, 0.865, 21.989], [6.908, 6.121, 19.988], [5.661, 9.612, 21.57], [2.574, 4.401, 18.365], [5.766, 4.271, 17.711], [1.59, 9.735, 14.387], [0.412, 6.113, 21.562], [1.638, 9.755, 17.893], [5.09, 7.01, 13.946], [2.585, 5.935, 15.935], [3.074, 7.863, 20.457], [5.657, 6.114, 21.57], [2.505, 7.923, 18.306], [1.543, 1.969, 11.788], [8.321, 7.864, 20.471], [2.725, 0.893, 14.285], [6.907, 9.614, 19.984], [6.194, 6.317, 17.671], [4.191, 6.115, 20.17], [9.77, 4.367, 21.991], [-0.141, 9.111, 17.345], [1.711, 7.866, 21.936], [-0.044, 0.151, 14.979], [9.437, 6.116, 20.176], [1.838, 2.556, 17.841], [4.058, 0.93, 16.006], [2.952, 0.897, 18.305], [3.077, 4.364, 20.454], [2.731, 9.829, 16.211], [6.801, 6.038, 13.356], [1.664, 2.615, 19.972], [5.649, 1.015, 17.277], [1.711, 4.36, 21.929], [6.908, 2.696, 17.849], [3.079, 0.863, 20.455], [8.325, 4.365, 20.469], [9.77, 0.864, 21.989], [9.44, 2.617, 20.177], [0.416, 9.61, 21.562], [-0.048, 6.175, 17.249], [8.328, 0.864, 20.466], [1.71, 0.861, 21.926], [8.108, 0.849, 18.377], [1.776, 6.161, 17.856], [1.661, 6.119, 19.976], [9.768, 7.861, 21.993], [6.913, 2.619, 19.983], [9.754, 0.33, 12.891], [0.784, 3.496, 16.252], [8.01, 10.478, 13.318], [9.406, 4.339, 16.609], [0.662, 7.829, 15.084], [7.711, 8.245, 11.896], [6.544, 9.659, 17.861], [6.818, 1.324, 13.307]]}, "run_times": ["melt and quench of 2 cells with the learned potential PET-MAD, 64 runs (152 atoms): 3,425 to 6,943 s each on 4 vCPUs (AMD EPYC, Intel Xeon).", "r²SCAN relaxation, 128 runs (152 atoms): 103 to 882 s each on 16 vCPUs (AMD EPYC, Intel Xeon).", "HSE06 single point, 4 runs (152 atoms): 341 to 690 s each on 16 vCPUs (AMD EPYC, Intel Xeon)."]}